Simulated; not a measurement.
{"material": "α-FeSi₂ on 3C-SiC(001)", "family": "contacts to silicon carbide", "design": {"semiconductor": "3C-SiC", "face": "(001)", "contact": "alpha-FeSi2"}, "name": "α-FeSi₂ on 3C-SiC(001)", "semiconductor": "3C-SiC", "semiconductor_face": "(001)", "contact": "alpha-FeSi2", "contact_structure": "tetragonal", "contact_space_group": "P4/mmm", "spin": "none, so any magnetic order is left out", "terminating_element": null, "segregated_element": null, "method": "Periodic cells of alternating semiconductor and contact, each with two interfaces and its own orientation of the contact, which takes the strain. The learned potential PET-MAD chose each cell's endings and arrangement. Our DFT code then relaxed all but the semiconductor's middle in r²SCAN (PAW, 480 eV). A barrier joins r²SCAN's Fermi level to the bulk's HSE06 band edges through the electrostatic potential in that middle, with spin–orbit coupling in the valence edge. It and the interface energy are means of the cell's two interfaces. The interface energy is against the bulk semiconductor and the strained contact, whose strain energy is the learned potential's, at the chemical potentials given, which are in the middle of any range that is left free, and against the pure element for any added atoms. That with no reservoir has each cell at the potentials that favour it least, of those that the two crystals allow. A relaxation has settled once its forces are under 0.12 eV/Å and the next step promises under 0.03 eV, or once they are under 0.35 eV/Å and two steps have gained under 0.03 eV.", "check_against_measurements": {"summary": "This method failed its comparison with measurements on such contacts. Against 8 published barriers of cleanly laid or reacted contacts on bare 6H-SiC, it was 0.39 eV off (root mean square), and 0.18 eV too high on average. Seven more, on oxygen-covered 3C-SiC, were 0.71 eV too low. Over all 15, the difference between two contacts was 0.51 eV off, which is worse than the 0.41 eV of predicting none, and had the right sign in only 12 of 23 pairs that differ by 0.2 eV or more. Most compounds, and interface energies, are unchecked. The calculated gaps are 0.11 to 0.14 eV under the measured ones in Hara's thesis (Kyoto University). So these values are this method's, and aren't known to be a real contact's.", "properties": {}}, "notes": ["with one cell, the barrier is that of the arrangement found, and another search could give a different one", "every interface is clean and at 0 K; the search lets the outer 3 to 4 Å of each crystal mix, which for a reactive metal can take up most or all of the contact, as that may be only 11 Å thick", "the search is short and can miss the lowest arrangement, and the barriers have no image lowering or band bending", "the k-mesh is shifted to leave out the zone's centre, so states at a band's very edge aren't sampled; a negative barrier means that the Fermi level lies in the band, and its size is rough", "VASP supplied the band edges' small steps from the k-mesh to the true extrema, and the spin–orbit shift"], "electron_barrier_eV": 0.81, "hole_barrier_eV": 1.41, "hse06_band_gap_eV": 2.22, "interface_energy_J_per_m2": 2.18, "interface_energy_with_no_reservoir_J_per_m2": 2.35, "values_are": "means over the cells", "cells_without_a_result": 0, "barrier_standard_error_eV": 0.36, "barrier_standard_error_is": "from the difference between a cell's two interfaces", "chemical_potentials_against_the_elements_eV": {"Si": -0.16, "C": -0.55, "Fe": -0.32}, "cells": [{"contact_face": "(001)", "contact_strains_percent": [2.6, 2.6], "area_angstrom2": 37.9, "formula": "C42Fe18Si73", "electron_barrier_eV": 0.81, "hole_barrier_eV": 1.41, "interface_energy_J_per_m2": 2.18, "rough_electron_barriers_at_the_semiconductors_upper_and_lower_faces_from_the_field_in_its_middle_eV": [1.17, 0.45], "k_mesh": [4, 4, 1], "largest_force_eV_per_angstrom": 0.042, "relaxation_settled": true, "thickest_mixed_layer_angstrom": 0.0, "contact_atoms": 47, "contact_atoms_over_3.6_angstrom_from_the_semiconductors": 33, "structure_from_the_learned_potential": {"lattice_angstrom": [[6.157, 0.0, 0.0], [0.0, 6.157, 0.0], [-2.294, 1.143, 39.653]], "species": ["Si", "Si", "Si", "Si", "Si", "Fe", "Fe", "Fe", "Fe", "Fe", "Si", "Si", "Si", "Si", "Fe", "Si", "Si", "Si", "Si", "C", "C", "C", "C", "Si", "Si", "Si", "Si", "C", "C", "C", "C", "Si", "Si", "Si", "Si", "C", "C", "C", "C", "Si", "Si", "Si", "Si", "C", "C", "C", "C", "Si", "Si", "Si", "Si", "C", "C", "C", "C", "Si", "Si", "Si", "Si", "C", "C", "C", "C", "Si", "Si", "Si", "Si", "C", "C", "C", "C", "Si", "Si", "Si", "Si", "C", "C", "C", "C", "Si", "Si", "Si", "Si", "C", "C", "C", "C", "Si", "Si", "Si", "Si", "C", "C", "C", "C", "Si", "Si", "Si", "Si", "C", "C", "Fe", "Fe", "Si", "Si", "Si", "Si", "Si", "Fe", "Fe", "Fe", "Fe", "Fe", "Si", "Si", "Si", "Si", "Si", "Si", "Si", "Si", "Si", "Si", "Fe", "Fe", "Fe", "Fe", "Fe", "Si", "Si", "Si", "Si", "Si"], "cartesian_positions_angstrom": [[4.906, 4.034, -15.247], [1.249, 5.201, -15.247], [2.45, 2.808, -15.244], [3.704, 0.271, -15.242], [-0.005, 1.54, -15.198], [4.284, 2.184, -14.013], [1.865, 0.896, -14.018], [0.605, 3.41, -13.947], [5.547, 5.828, -13.943], [3.076, 4.618, -13.81], [3.879, 0.462, -12.529], [2.274, 2.616, -12.532], [1.191, 5.395, -12.499], [4.967, 3.841, -12.492], [6.154, 1.548, -12.207], [4.789, 1.465, -10.404], [1.367, 1.624, -10.403], [4.973, 4.546, -10.258], [1.176, 4.697, -10.259], [4.63, 6.133, -9.266], [1.549, 0.085, -9.267], [4.606, 3.002, -9.264], [1.525, 3.113, -9.264], [3.083, 0.01, -8.198], [3.072, 3.075, -8.196], [0.005, 0.024, -8.153], [6.15, 3.064, -8.151], [3.078, 4.621, -7.105], [3.078, 1.542, -7.092], [0.0, 4.623, -7.085], [6.156, 1.543, -7.055], [4.612, 4.624, -5.996], [1.545, 4.616, -5.994], [1.547, 1.538, -5.985], [4.61, 1.544, -5.985], [1.541, -0.002, -4.902], [1.542, 3.079, -4.901], [4.615, 0.003, -4.902], [4.615, 3.085, -4.902], [3.079, 3.079, -3.81], [3.079, 0.0, -3.81], [6.157, 3.079, -3.81], [6.157, 0.0, -3.81], [3.079, 4.618, -2.721], [3.079, 1.539, -2.721], [6.157, 4.618, -2.721], [6.157, 1.539, -2.721], [4.618, 1.539, -1.633], [4.618, 4.618, -1.633], [1.539, 1.539, -1.633], [1.539, 4.618, -1.633], [4.618, 3.079, -0.544], [4.618, 0.0, -0.544], [1.539, 3.079, -0.544], [1.539, 0.0, -0.544], [0.0, 0.0, 0.544], [0.0, 3.079, 0.544], [3.079, 0.0, 0.544], [3.079, 3.079, 0.544], [0.0, 1.539, 1.633], [0.0, 4.618, 1.633], [3.079, 1.539, 1.633], [3.079, 4.618, 1.633], [1.539, 4.618, 2.721], [1.539, 1.539, 2.721], [4.618, 4.618, 2.721], [4.618, 1.539, 2.721], [1.539, 0.0, 3.81], [1.539, 3.079, 3.81], [4.618, 0.0, 3.81], [4.618, 3.079, 3.81], [3.078, 3.078, 4.901], [3.079, -0.002, 4.9], [6.158, 3.078, 4.902], [6.158, -0.003, 4.903], [3.078, 1.536, 5.982], [6.159, 1.538, 5.986], [3.08, 4.618, 5.991], [6.158, 4.614, 5.996], [4.616, 1.535, 7.073], [1.542, 1.537, 7.079], [1.544, 4.616, 7.09], [4.616, 4.613, 7.092], [4.62, 0.01, 8.166], [4.607, 3.059, 8.168], [1.55, 3.071, 8.171], [1.539, 0.005, 8.174], [6.158, 3.06, 9.244], [3.082, 0.013, 9.264], [6.154, 0.011, 9.274], [3.08, 3.055, 9.293], [6.113, 4.584, 10.293], [3.1, 4.639, 10.319], [0.015, 1.568, 10.366], [3.085, 1.503, 10.413], [1.517, 4.605, 11.328], [4.605, 4.649, 11.485], [4.652, 1.55, 11.491], [1.52, 1.491, 11.58], [4.959, 0.02, 12.49], [4.465, 3.102, 12.577], [1.995, 3.324, 13.123], [0.85, 5.748, 13.125], [6.002, 3.612, 13.825], [1.377, 1.471, 14.222], [5.041, 0.111, 14.305], [3.803, 2.699, 14.354], [2.601, 5.16, 14.418], [5.666, 2.09, 15.689], [4.486, 4.536, 15.757], [3.28, 0.839, 15.764], [0.773, 5.821, 15.806], [2.037, 3.272, 15.812], [0.177, 3.926, 17.004], [1.386, 1.463, 17.035], [2.626, 5.144, 17.04], [5.1, 0.25, 17.056], [3.867, 2.692, 17.062], [1.397, 1.459, 19.366], [5.09, 0.226, 19.376], [2.636, 5.146, 19.366], [0.164, 3.907, 19.35], [3.867, 2.682, 19.384], [5.709, 2.072, 20.746], [3.246, 0.839, 20.732], [0.784, 5.765, 20.705], [4.48, 4.532, 20.729], [2.014, 3.302, 20.733], [1.402, 1.445, 22.084], [5.102, 0.219, 22.08], [2.624, 5.155, 22.079], [0.169, 3.934, 22.082], [3.861, 2.689, 22.106]]}, "structure_relaxed_in_r2scan": {"lattice_angstrom": [[6.157, 0.0, 0.0], [0.0, 6.157, 0.0], [-2.304, 1.135, 39.75]], "species": ["Si", "Si", "Si", "Si", "Si", "Fe", "Fe", "Fe", "Fe", "Fe", "Si", "Si", "Si", "Si", "Fe", "Si", "Si", "Si", "Si", "C", "C", "C", "C", "Si", "Si", "Si", "Si", "C", "C", "C", "C", "Si", "Si", "Si", "Si", "C", "C", "C", "C", "Si", "Si", "Si", "Si", "C", "C", "C", "C", "Si", "Si", "Si", "Si", "C", "C", "C", "C", "Si", "Si", "Si", "Si", "C", "C", "C", "C", "Si", "Si", "Si", "Si", "C", "C", "C", "C", "Si", "Si", "Si", "Si", "C", "C", "C", "C", "Si", "Si", "Si", "Si", "C", "C", "C", "C", "Si", "Si", "Si", "Si", "C", "C", "C", "C", "Si", "Si", "Si", "Si", "C", "C", "Fe", "Fe", "Si", "Si", "Si", "Si", "Si", "Fe", "Fe", "Fe", "Fe", "Fe", "Si", "Si", "Si", "Si", "Si", "Si", "Si", "Si", "Si", "Si", "Fe", "Fe", "Fe", "Fe", "Fe", "Si", "Si", "Si", "Si", "Si"], "cartesian_positions_angstrom": [[4.907, 4.056, -15.256], [1.245, 5.18, -15.256], [2.456, 2.803, -15.266], [3.696, 0.277, -15.266], [-0.003, 1.541, -15.239], [4.292, 2.181, -14.043], [1.86, 0.9, -14.046], [0.605, 3.393, -13.947], [5.547, 5.844, -13.948], [3.076, 4.619, -13.794], [3.87, 0.489, -12.547], [2.284, 2.59, -12.548], [1.2, 5.396, -12.505], [4.952, 3.843, -12.505], [6.156, 1.539, -12.23], [4.781, 1.48, -10.412], [1.375, 1.599, -10.412], [4.972, 4.543, -10.254], [1.184, 4.693, -10.254], [4.623, 6.143, -9.283], [1.542, 0.085, -9.265], [4.614, 2.993, -9.265], [1.534, 3.093, -9.284], [3.081, 0.011, -8.202], [3.076, 3.067, -8.203], [0.002, 0.025, -8.155], [6.155, 3.054, -8.155], [3.078, 4.618, -7.115], [3.078, 1.539, -7.093], [-0.0, 4.618, -7.095], [6.157, 1.539, -7.053], [4.611, 4.621, -6.001], [1.546, 4.614, -6.001], [1.548, 1.534, -5.985], [4.609, 1.544, -5.985], [1.542, -0.006, -4.904], [1.542, 3.078, -4.905], [4.615, 0.0, -4.905], [4.615, 3.085, -4.904], [3.079, 3.079, -3.81], [3.079, 0.0, -3.81], [6.157, 3.079, -3.81], [6.157, 0.0, -3.81], [3.079, 4.618, -2.721], [3.079, 1.539, -2.721], [6.157, 4.618, -2.721], [6.157, 1.539, -2.721], [4.618, 1.539, -1.633], [4.618, 4.618, -1.633], [1.539, 1.539, -1.633], [1.539, 4.618, -1.633], [4.618, 3.079, -0.544], [4.618, 0.0, -0.544], [1.539, 3.079, -0.544], [1.539, 0.0, -0.544], [0.0, 0.0, 0.544], [0.0, 3.079, 0.544], [3.079, 0.0, 0.544], [3.079, 3.079, 0.544], [0.0, 1.539, 1.633], [0.0, 4.618, 1.633], [3.079, 1.539, 1.633], [3.079, 4.618, 1.633], [1.539, 4.618, 2.721], [1.539, 1.539, 2.721], [4.618, 4.618, 2.721], [4.618, 1.539, 2.721], [1.539, 0.0, 3.81], [1.539, 3.079, 3.81], [4.618, 0.0, 3.81], [4.618, 3.079, 3.81], [3.078, 3.08, 4.904], [3.078, 0.0, 4.902], [6.159, 3.08, 4.905], [6.159, 0.0, 4.906], [3.078, 1.538, 5.985], [6.162, 1.542, 5.989], [3.08, 4.621, 5.992], [6.161, 4.618, 5.998], [4.618, 1.541, 7.074], [1.545, 1.542, 7.087], [1.547, 4.622, 7.095], [4.618, 4.619, 7.091], [4.622, 0.015, 8.163], [4.613, 3.066, 8.165], [1.557, 3.079, 8.179], [1.542, 0.01, 8.184], [6.159, 3.07, 9.242], [3.093, 0.022, 9.264], [6.15, 0.014, 9.274], [3.092, 3.066, 9.292], [6.119, 4.592, 10.31], [3.114, 4.647, 10.33], [0.014, 1.574, 10.359], [3.096, 1.519, 10.418], [1.536, 4.611, 11.325], [4.614, 4.653, 11.493], [4.667, 1.55, 11.489], [1.518, 1.494, 11.539], [4.944, 0.029, 12.505], [4.517, 3.099, 12.593], [1.954, 3.326, 13.129], [0.835, 5.766, 13.112], [5.982, 3.602, 13.879], [1.369, 1.461, 14.243], [5.01, 0.112, 14.311], [3.79, 2.707, 14.34], [2.565, 5.137, 14.434], [5.658, 2.058, 15.679], [4.472, 4.52, 15.726], [3.243, 0.824, 15.736], [0.764, 5.799, 15.812], [2.028, 3.259, 15.816], [0.156, 3.906, 17.012], [1.359, 1.445, 17.044], [2.612, 5.126, 17.049], [5.074, 0.213, 17.053], [3.852, 2.679, 17.058], [1.387, 1.454, 19.395], [5.076, 0.216, 19.396], [2.62, 5.136, 19.397], [0.154, 3.896, 19.379], [3.853, 2.676, 19.404], [5.697, 2.057, 20.791], [3.234, 0.83, 20.778], [0.771, 5.754, 20.747], [4.467, 4.521, 20.775], [2.002, 3.294, 20.785], [1.386, 1.433, 22.133], [5.088, 0.201, 22.136], [2.613, 5.148, 22.135], [0.159, 3.919, 22.132], [3.849, 2.677, 22.151]]}}], "notes_on_the_results": {"notes": ["the search could add or remove atoms at the chemical potentials given, as if from a reservoir, and the interface energy includes what that gained; had the two crystals been their only source, with pure elements left over, the same cells would give 2.35 J/m², or less if those elements reacted in turn"]}, "run_times": ["structure search with the learned potential PET-MAD (133 atoms): 680 s on 16 vCPUs (AMD EPYC).", "r²SCAN relaxation in our DFT code (133 atoms): 68 s on 16 vCPUs (AMD EPYC).", "r²SCAN single point in our DFT code (133 atoms): 362 s on 16 vCPUs (AMD EPYC)."]}